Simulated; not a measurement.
{"formula": "Y4RuSe3", "space_group": "Cmmm", "property": "orbital make-up of the electronic states", "method": {"name": "r²SCAN, with Löwdin's projections of the states", "program": "our DFT code", "known_error": "In our tests on 61 crystals, our DFT code and VASP agreed within 0.05 eV on a centre and 1 point on a share nine times in ten, but another choice of orbitals often changes a share by 10 to 60% of itself, and typically moves a centre by 0.1 eV, or by 0.3 for an early metal's d and 0.7 for a metal's p."}, "notes": ["Our DFT code projects the states on free atoms' orbitals, made orthogonal by Löwdin's method, and our own script averages over energy, so counts and shares are approximate.", "A shell's centre is the mean energy of the middle 80% of its filled states, over all its element's atoms, and its marks are the means around their 10% and 90% points. Its count includes its share of the bonds, so a formally empty shell has one too.", "Energies are from the Fermi level, and states are counted down to −12 eV, or −17 for Y 4d and Se 4p. A shell may have gaps between its marks, so its centre is a mean and needn't be a level. Weight in a distant band can pull a mark far out, and the centre too.", "Densities of states are of both spins, and are converged to about 5%, except beside narrow peaks and in dips. Those at the Fermi level are averaged over about 0.1 eV, so beside a steep edge they take in its tail.", "The rest of the states lies in shells that aren't named, such as most elements' outer s, or in no orbital, as between the atoms. Most metals' empty p shells aren't projected on, so their neighbours' counts and shares take in part of that weight.", "The d shell of Y is wide enough to take in part of the neighbours' states, so its weight in the filled states and at the Fermi level can be too high.", "These states are calculated without spin–orbit coupling, which would split Se 4p."], "values": {"filled_shells": {"Y 4d": {"electrons_per_atom": 2.0, "centre_eV": -3.1, "lower_mark_eV": null, "upper_mark_eV": -0.3}, "Ru 4d": {"electrons_per_atom": 7.6, "centre_eV": -2.0, "lower_mark_eV": -2.7, "upper_mark_eV": -1.4}, "Se 4p": {"electrons_per_atom": 4.7, "centre_eV": -4.58, "lower_mark_eV": -5.7, "upper_mark_eV": -3.2}}, "states_at_the_fermi_level_per_eV_per_atom": 0.53, "mean_states_per_eV_per_atom_in_ranges_from_the_fermi_level": {"−1.5 to 0 eV": 0.22, "−0.3 to 0 eV": 0.58, "0 to 0.3 eV": 0.52, "0 to 1.5 eV": 0.52}, "shares_at_the_fermi_level_percent": {"Y 4d": 69, "Ru 4d": 11, "Se 4p": 5, "the rest": 15}, "states_at_the_fermi_level_per_eV_per_atom_of_its_element": {"Y 4d": 0.73, "Ru 4d": 0.45, "Se 4p": 0.072}}, "structure": {"cell": {"a": 8.507, "b": 11.568, "c": 3.975}, "sites": [["Y", "4g", 0.2604, 0, 0], ["Y", "4j", 0, 0.2765, 0.5], ["Ru", "2c", 0.5, 0, 0.5], ["Se", "2d", 0, 0, 0.5], ["Se", "4e", 0.25, 0.25, 0]], "relaxed_in": "r²SCAN", "starting_structure": "a calculated one from the Alexandria database"}, "ground_state": {"method": "r²SCAN", "program": "our DFT code", "energy_above_hull_meV_per_atom": 43, "magnetic_order": "none"}, "notes_on_the_results": {"notes": ["Part of Y 4d lies far down, among the s bands, which pull its lower mark down to −8.5 eV, so that isn't given as a value.", "Within 1.5 eV of the Fermi level the density of states, per eV and atom and averaged over about 0.1 eV, is highest (0.62) at −0.15 eV. Within 1.5 eV of the Fermi level it is lowest (0.086) at −0.90 eV."]}, "run_times": {"this_property": ["Our DFT code, r²SCAN single point with density of states (8 atoms, 225 k-points, 1,700-point k-mesh for the density of states): 21 s on 16 vCPUs (AMD EPYC)."]}}